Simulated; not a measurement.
{"formula": "C12H15Cl2NO2S", "space_group": "Cc", "property": "Bader charges", "method": {"name": "r²SCAN+rVV10, with Bader's analysis of the density", "program": "our DFT code", "known_error": "In our tests on over 100 crystals, our DFT code's and VASP's mean charges of an element differed by 0.01 e in the median, and by about 0.3 e at most, in perchlorates, where our DFT code's match a calculation with all the electrons."}, "notes": ["Sites are numbered by element in the order of the structure's list, and are given only where an element's atoms differ by 0.05 e or more.", "A Bader charge is not an oxidation state: in a salt it's usually smaller, and in an alloy it also counts how the atoms share the space.", "Our own script averages the atoms' charges, and gives any maximum of the density on a bond between two like atoms of a non-metal or metalloid to those atoms.", "The remaining notes are on the crystal's structure and ground state.", "In a crystal of molecules, the gap in r²SCAN+rVV10 was typically 35 to 45% narrower than by G₀W₀ in our tests."], "values": {"mean_charges_e": {"C": 0.04, "H": 0.06, "O": -1.39, "N": -1.5, "S": 3.29, "Cl": -0.22}, "charges_of_unlike_sites_e": {"C1": 0.01, "C2": 0.37, "C3": 0.02, "C4": 0.02, "C5": 0.02, "C6": 0.03, "C7": 0.03, "C8": 0.06, "C9": 0.08, "C10": 0.04, "C11": -0.15, "C12": 0.01, "H1": 0.0, "H2": 0.03, "H3": 0.01, "H4": 0.01, "H5": -0.02, "H6": 0.01, "H7": -0.01, "H8": 0.12, "H9": 0.1, "H10": 0.01, "H11": 0.12, "H12": 0.01, "H13": 0.02, "H14": 0.0, "H15": 0.51}, "mean_basin_volumes_Å3": {"C": 9.3, "H": 6.4, "O": 17.9, "N": 13.5, "S": 5.4, "Cl": 30.4}}, "structure": {"cell": {"a": 17.308, "b": 10.327, "c": 8.165, "beta": 112.45}, "sites": [["C", "4a", 0, 0.0558, 0], ["C", "4a", 0.0233, 0.2337, 0.2254], ["C", "4a", 0.0802, 0.0954, 0.9768], ["C", "4a", 0.1052, 0.2692, 0.2061], ["C", "4a", 0.1426, 0.153, 0.148], ["C", "4a", 0.2077, 0.3142, 0.8427], ["C", "4a", 0.2136, 0.2214, 0.7253], ["C", "4a", 0.2794, 0.352, 0.9837], ["C", "4a", 0.2906, 0.1675, 0.7483], ["C", "4a", 0.3566, 0.2984, 1.0096], ["C", "4a", 0.3625, 0.2056, 0.8912], ["C", "4a", 0.4609, 0.3286, 0.5568], ["H", "4a", 0.0145, -0.0209, 0.1004], ["H", "4a", 0.0365, 0.1666, 0.3365], ["H", "4a", 0.0654, 0.1667, 0.8696], ["H", "4a", 0.092, 0.3465, 0.1069], ["H", "4a", 0.1083, 0.0123, 0.9372], ["H", "4a", 0.1489, 0.3093, 0.3313], ["H", "4a", 0.1603, 0.0787, 0.2516], ["H", "4a", 0.1475, 0.3564, 0.8227], ["H", "4a", 0.1578, 0.1918, 0.615], ["H", "4a", 0.2003, 0.1813, 0.1329], ["H", "4a", 0.4123, 0.3267, 0.1209], ["H", "4a", 0.4046, 0.3577, 0.5782], ["H", "4a", 0.4418, 0.2554, 0.4516], ["H", "4a", 0.4545, 0.4855, 0.3775], ["H", "4a", 0.4647, 0.0816, 0.6728], ["O", "4a", 0.0197, 0.2943, 0.583], ["O", "4a", 0.4508, -0.0036, 0.9551], ["N", "4a", 0.4886, 0.1485, 0.7712], ["S", "4a", 0.4621, 0.1334, 0.9367], ["Cl", "4a", 0.2718, 0.4672, 0.131], ["Cl", "4a", 0.2952, 0.055, 0.5957]], "relaxed_in": "r²SCAN+rVV10", "starting_structure": "a measured one from the Crystallography Open Database"}, "ground_state": {"method": "r²SCAN+rVV10", "program": "our DFT code", "energy_above_hull_meV_per_atom": 223, "magnetic_order": "none"}, "notes_on_the_results": {"notes": ["The basins leave out 4% of the cell, where the density is under 0.001 electrons per bohr³.", "The remaining notes are on the crystal's structure and ground state.", "Its volume ends 6% smaller than in the measured structure from which it began. The calculation leaves out thermal and zero-point expansion."]}, "run_times": {"this_property": ["Our DFT code, r²SCAN+rVV10 single point with Bader charges (66 atoms, 60 k-points): 48 s on 16 vCPUs (AMD EPYC)."]}}